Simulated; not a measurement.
{"material": "amorphous La₂Hf₂O₇", "defect": "interstitial H", "method": "These results are calculated by density functional theory, in the hybrid HSE06 unless a key names another functional. The film is modelled by 6 periodic cells, with no surface, which were chosen from 8 for a low energy and a wide gap. First the learned potential PET-MAD-S 1.6 quenched them from the melt at about 80 K/ps, with springs to keep hot anions from pairing. r²SCAN then aged each by keeping whichever of over 100 local disturbances lowered it, and r²SCAN+rVV10 relaxed it to zero stress. Plain r²SCAN then relaxed its atoms once more. Each site is a random hollow of a cell. The film only relaxes about the defect, and isn't melted or annealed with it, so an impurity that was there during growth may be bonded otherwise. The search can move the defect by a bond or more, and to another place at each charge. Our plane-wave PAW DFT code relaxed each charge at fixed volume and spin, first in r²SCAN (500 eV) from distorted starts and from the neighbouring charges' structures, and then in HSE06 (450 eV) from the best of those, at Γ. Spin–orbit coupling and zero-point motion are left out. Charged cells have Kumagai and Oba's correction, and vertical levels that of Gake et al., both in our own code, with the film's dielectric constants from perturbation theory in r²SCAN, at Γ in one to three of its cells.", "known_error": "In our tests, mostly on vacancies, H and main-group guests in oxides and nitrides, a site's thermodynamic level in HSE06 moved by 0.05 eV in VASP at the same structures (root mean square), by 0.2 in a cell four times as large, and by 0.2 with 60% more starts, which moved a mean of six sites by 0.1. Most hardly moved, and a few by 1 eV or more. Those starts moved HSE06's vertical levels by 0.4 eV, and formation energies in both HSE06 and r²SCAN by 0.2, apart from two sites in Si₃N₄. Where we compared them, HSE06's gaps of such cells lay from about 1.5 eV under measured ones (SiO₂ and AlN) to about 1 over (Nb₂O₅), so whether a level near an edge is in a real film's gap isn't settled.", "check_against_measurements": "In HSE06, eleven vertical levels in amorphous oxides were 0.9 eV from measured absorption, photoemission and detrapping energies (root mean square), which misses our bar of 0.6, though an absorption also has the attraction that these leave out. The error in a change was 1.2 eV, against 2.1 for predicting none. HSE06's thermodynamic levels in two silicate glasses failed against redox potentials in melts: under 80% of pairs were in order, and changes were worse than predicting none. A melt compensates each charge and these cells don't, and the errors follow the defect's charge, by about 1 eV for each unit.", "definitions": "A level is the Fermi level at which two relaxed charges are equal in energy, whatever barrier lies between them. A vertical level keeps the atoms of its first charge, and has no attraction between electron and hole. Each method's edges are its own highest filled and lowest empty levels of the same cell with nothing added. They can be tail states, and they and the film's own traps can lie on the miscoordinated atoms that a fast quench leaves. U is the level at which a charge gains an electron less that at which it loses one. It is given only at sites where every carrier is on or beside the defect, so its mean needn't be the difference of the mean levels. A carrier counts as spread if under about half of it lies in a sphere of 15 atoms' volume. So small a cell can't hold a shallow, hydrogen-like state. A state with no unpaired electron is spin-restricted. Each method has its own state of each charge, which is the lowest that it found, except that one with a spread carrier has to be 0.7 eV lower to count, and one with a carrier trapped elsewhere 0.5 eV. Charges that weren't tried can be lower, as the film itself can trap further carriers. A bond is any contact within 0.45 Å of the covalent radii's sum that no third atom bridges at over 80°. Formation energies have the Fermi level at the method's own valence edge, and exchange atoms with H₂ molecules. They leave out what the glass itself gained, where undoing the defect shows a gain. An atom's spin or share is that in its Voronoi cell.", "charges_tried": ["+1", "0", "−1"], "site": "1 of 6", "place_angstrom": [9.07, 10.54, 10.19], "the_host_cells_atoms_by_number_of_bonds_in_r2scan": {"Hf": {"6": 19, "7": 1}, "La": {"5": 1, "6": 3, "7": 10, "8": 6}, "O": {"3": 19, "4": 50, "5": 1}}, "structure_before_relaxing_made_from_the_r2scan_host": {"lattice_angstrom": [[11.608, 0.095, 0.041], [0.098, 11.899, -0.053], [0.039, -0.054, 11.783]], "positions_angstrom": {"Hf1": [2.3, 10.76, 7.06], "Hf2": [0.79, 4.84, 4.9], "Hf3": [5.36, 8.16, 6.42], "Hf4": [9.33, 5.96, 0.59], "Hf5": [12.0, 3.34, 2.04], "Hf6": [7.18, 4.64, 6.72], "Hf7": [10.53, 9.94, 8.45], "Hf8": [11.01, 7.3, 10.28], "Hf9": [6.46, 11.43, 2.83], "Hf10": [2.31, 1.45, 9.1], "Hf11": [8.48, 4.21, 9.74], "Hf12": [7.86, 10.2, 6.38], "Hf13": [11.11, 9.93, 4.59], "Hf14": [5.86, 2.86, 3.51], "Hf15": [9.37, 4.67, 3.54], "Hf16": [5.29, 5.91, 8.94], "Hf17": [5.64, 5.4, 0.43], "Hf18": [10.75, 1.04, 11.01], "Hf19": [11.95, 11.83, 1.99], "Hf20": [5.27, 2.53, 9.49], "La21": [11.95, 7.47, 2.62], "La22": [5.07, 8.8, 0.74], "La23": [3.11, 9.66, 3.96], "La24": [3.27, 1.43, 1.13], "La25": [8.85, 1.22, 4.67], "La26": [11.21, 3.37, 7.79], "La27": [3.75, 5.93, 3.11], "La28": [5.24, 10.35, 9.31], "La29": [2.32, 4.95, -1.04], "La30": [9.91, 7.21, 6.02], "La31": [0.83, 1.23, 5.16], "La32": [8.38, 0.95, 8.76], "La33": [7.75, 7.97, 9.56], "La34": [5.32, 0.71, 6.45], "La35": [3.8, 4.11, 6.44], "La36": [8.78, 10.27, 12.15], "La37": [7.78, 2.22, 0.89], "La38": [1.71, 7.23, 7.32], "La39": [1.63, 10.26, 10.71], "La40": [7.38, 8.02, 3.5], "O41": [5.92, 3.92, 1.78], "O42": [-0.69, 1.63, 12.9], "O43": [8.58, 3.53, 7.79], "O44": [11.54, 5.56, 6.75], "O45": [3.67, 5.67, 0.75], "O46": [4.19, 15.46, 3.96], "O47": [1.38, 4.94, 2.91], "O48": [5.87, 10.18, 6.88], "O49": [4.84, 4.4, 10.46], "O50": [3.82, 1.71, 10.62], "O51": [5.62, 1.35, 1.9], "O52": [7.48, 5.73, 8.66], "O53": [8.1, 0.23, 2.09], "O54": [2.48, 5.85, 5.37], "O55": [5.7, 3.97, 8.1], "O56": [7.17, 2.68, 10.26], "O57": [1.06, -1.17, 5.42], "O58": [7.46, 10.51, 4.42], "O59": [8.72, 0.52, 11.18], "O60": [1.48, 3.27, 9.17], "O61": [9.97, 2.69, 9.98], "O62": [3.13, 11.29, 8.85], "O63": [11.04, 11.21, 0.35], "O64": [1.2, 12.61, 10.5], "O65": [1.77, 3.29, 0.6], "O66": [10.79, 6.0, 4.16], "O67": [0.92, 9.56, 8.04], "O68": [3.4, 5.74, 8.36], "O69": [8.04, 3.09, 3.33], "O70": [9.97, 9.96, 6.36], "O71": [3.36, 8.91, 6.64], "O72": [5.82, 6.83, 1.88], "O73": [8.41, 5.35, 5.27], "O74": [10.23, 4.37, 1.59], "O75": [0.47, -2.08, 2.81], "O76": [10.11, 7.82, 8.42], "O77": [3.9, 2.15, 7.91], "O78": [10.5, -0.09, 9.21], "O79": [8.98, 7.74, 11.55], "O80": [10.99, 9.3, 10.36], "O81": [1.21, 6.81, 9.69], "O82": [12.95, 1.63, 2.8], "O83": [5.53, 7.96, 8.49], "O84": [10.8, 11.91, 3.81], "O85": [3.54, 11.6, 5.65], "O86": [11.29, 6.77, 0.47], "O87": [1.33, 0.75, 7.48], "O88": [7.07, 9.62, 1.88], "O89": [7.77, 0.34, 6.58], "O90": [7.76, 4.86, -0.12], "O91": [0.42, 8.12, 5.25], "O92": [6.01, 0.71, 8.83], "O93": [3.73, 9.47, 10.88], "O94": [9.95, 5.5, 10.23], "O95": [1.49, 3.3, 5.99], "O96": [6.71, 9.75, -0.85], "O97": [11.01, 3.4, 4.01], "O98": [6.22, 1.01, 4.32], "O99": [8.61, 6.21, 2.43], "O100": [5.6, 6.07, 6.63], "O101": [8.39, 10.16, 8.48], "O102": [2.1, 11.41, 1.05], "O103": [6.24, 3.32, 5.58], "O104": [7.49, 8.18, 6.09], "O105": [-1.85, 8.52, 3.77], "O106": [2.62, 7.84, 2.62], "O107": [5.87, 6.81, 10.77], "O108": [10.42, 1.79, 6.3], "O109": [4.63, 10.61, 2.49], "O110": [5.01, 8.07, 4.44], "H111": [9.07, 10.54, 10.19]}}, "gap_in_hse06_ev": 5.25, "gap_in_r2scan_ev": 4.15, "levels": [{"charges": "+1/0", "above_valence_edge_in_hse06_ev": 5.06, "below_conduction_edge_in_hse06_ev": 0.18, "above_valence_edge_in_r2scan_ev": 3.82}, {"charges": "0/−1", "above_valence_edge_in_hse06_ev": 2.0, "below_conduction_edge_in_hse06_ev": 3.24, "above_valence_edge_in_r2scan_ev": 1.72}, {"charges": "+1/−1", "above_valence_edge_in_hse06_ev": 3.53, "below_conduction_edge_in_hse06_ev": 1.71, "above_valence_edge_in_r2scan_ev": 2.77}], "vertical_levels": [{"from_charge": "0", "to_charge": "+1", "above_valence_edge_in_hse06_ev": 3.53, "below_conduction_edge_in_hse06_ev": 1.71}, {"from_charge": "−1", "to_charge": "0", "above_valence_edge_in_hse06_ev": 0.0, "below_conduction_edge_in_hse06_ev": 5.25, "notes_on_hse06": ["Here it lies within the valence band."]}], "u_by_charge_in_hse06_ev": {"0": -3.06}, "states_in_hse06": [{"charge": "+1", "unpaired_electrons": 0, "carriers": "on or beside the defect", "lowest_of_the_charges_tried_at_fermi_levels": "below 3.53 eV", "formation_energy_in_hse06_ev": -3.33, "formation_energy_in_r2scan_ev": -2.56, "correction_included_in_hse06_ev": 0.07, "bonds_of_the_added_H": "O at 0.96 Å", "other_minima": [{"uncorrected_energy_over_this_in_hse06_ev": 0.1, "unpaired_electrons": 0}, {"uncorrected_energy_over_this_in_hse06_ev": 0.32, "unpaired_electrons": 0}], "unpaired_electrons_tried_in_either_method": [0], "starts": {"HSE06": 3, "r²SCAN": 35}, "largest_force_ev_per_angstrom": 0.016, "relaxed_positions_of_atoms_that_moved_over_0.15_angstrom": {"Hf14": [5.96, 3.08, 3.65], "La35": [3.69, 4.17, 6.56], "O41": [5.73, 3.49, 1.64], "O46": [4.46, 15.91, 4.22], "O51": [5.73, 0.6, 0.89], "O53": [8.1, 0.32, 2.25], "O58": [7.19, 10.58, 4.46], "O72": [5.82, 6.64, 1.93], "O98": [5.63, 1.17, 3.77], "O103": [6.56, 3.05, 5.65], "O105": [-1.95, 8.57, 3.88], "O109": [4.66, 10.4, 2.46], "H111": [6.0, 11.82, 11.89]}}, {"charge": "0", "unpaired_electrons": 1, "carriers": "on or beside the defect", "formation_energy_in_hse06_ev": 1.74, "formation_energy_in_r2scan_ev": 1.27, "bonds_of_the_added_H": "O at 0.99, La at 2.78 Å", "atoms_with_most_spin": [{"atom": "H111", "spin": 0.35}], "other_minima": [{"uncorrected_energy_over_this_in_hse06_ev": -0.45, "unpaired_electrons": 1, "carriers": "some trapped elsewhere in the film"}], "unpaired_electrons_tried_in_either_method": [1], "starts": {"HSE06": 3, "r²SCAN": 26}, "largest_force_ev_per_angstrom": 0.047, "relaxed_positions_of_atoms_that_moved_over_0.15_angstrom": {"La24": [2.95, 1.43, 0.89], "La37": [8.05, 2.36, 0.82], "O41": [6.07, 3.72, 1.66], "O45": [3.67, 5.43, 0.8], "O46": [4.3, 15.66, 3.98], "O50": [3.64, 2.01, 10.52], "O51": [5.13, 1.29, 2.13], "O53": [7.88, 0.34, 2.01], "O65": [1.54, 3.31, 0.51], "O75": [0.29, -2.12, 2.79], "O105": [-1.92, 8.49, 3.93], "O109": [4.68, 10.41, 2.55], "H111": [5.61, 13.23, 12.94]}}, {"charge": "−1", "unpaired_electrons": 0, "lowest_of_the_charges_tried_at_fermi_levels": "above 3.53 eV", "formation_energy_in_hse06_ev": 3.74, "formation_energy_in_r2scan_ev": 2.99, "correction_included_in_hse06_ev": 0.06, "bonds_of_the_added_H": "Hf at 2.10, La at 2.32, La at 2.61 Å", "other_minima": [{"uncorrected_energy_over_this_in_hse06_ev": 0.2, "unpaired_electrons": 0}], "unpaired_electrons_tried_in_either_method": [0], "starts": {"HSE06": 3, "r²SCAN": 23}, "largest_force_ev_per_angstrom": 0.009, "relaxed_positions_of_atoms_that_moved_over_0.15_angstrom": {"Hf10": [2.22, 1.51, 8.99], "La24": [3.28, 1.5, 0.99], "La29": [2.4, 4.8, -1.11], "La37": [7.4, 2.16, 0.75], "O50": [3.47, 2.14, 10.51], "O51": [5.4, 1.36, 2.13], "O53": [7.91, 0.24, 2.01], "O60": [1.36, 3.3, 9.02], "H111": [5.63, 13.36, 11.33]}}]}